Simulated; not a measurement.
{"formula": "BaMg6Bi4", "space_group": "I4/mmm", "property": "electric field gradients and quadrupole couplings", "method": {"name": "r²SCAN+rVV10", "program": "dft", "known_error": "In our tests on 74 crystals, 83 quadrupole couplings of various elements lay typically 10% from the measured ones, and within 25% four times in five, though small ones can be far off."}, "notes": ["The gradients are for atoms at rest. Vzz is the tensor's principal value of largest size. A coupling is the size of eQVzz/h, for the isotope's tabulated quadrupole moment Q (Stone, IAEA, INDC(NDS)-0833, 2021, and for Bi arXiv:2503.19488). A site's number counts its element's sites in the structure's order. The gradients are calculated with harder PAW data than usual, which can change the gradients at elements other than Bi by about a tenth.", "Spin–orbit coupling is left out, which can move the gradients at and beside Bi. In our tests it moved some heavy elements' by next to nothing, and Bi's in Bi₂Se₃ by over half."], "caution": "Some of these results are doubtful; see the notes after them.", "structure": {"cell": {"a": 4.672, "c": 30.162}, "sites": [["Ba", "2a", 0, 0, 0], ["Mg", "4d", 0, 0.5, 0.25], ["Mg", "8g", 0, 0.5, 0.1196], ["Bi", "4e", 0, 0, 0.1853], ["Bi", "4e", 0, 0, 0.439]], "relaxed_in": "r²SCAN+rVV10", "starting_structure": "a calculated one from the Alexandria database"}, "values": {"sites": {"Ba": {"Vzz_1e21_V_per_m2": 0.54, "asymmetry": 0.0, "isotope": "137Ba", "quadrupole_coupling_size_MHz": 3.05, "highest_NQR_line_MHz": 1.53}, "Mg1": {"Vzz_1e21_V_per_m2": 0.58, "asymmetry": 0.0, "isotope": "25Mg", "quadrupole_coupling_size_MHz": 2.8, "highest_NQR_line_MHz": 0.841}, "Mg2": {"Vzz_1e21_V_per_m2": 0.71, "asymmetry": 0.88, "isotope": "25Mg", "quadrupole_coupling_size_MHz": 3.41, "highest_NQR_line_MHz": 0.922}, "Bi1": {"Vzz_1e21_V_per_m2": 28.2, "asymmetry": 0.0, "Vzz_axis": "along c", "isotope": "209Bi", "quadrupole_coupling_size_MHz": 287, "highest_NQR_line_MHz": 47.9}, "Bi2": {"Vzz_1e21_V_per_m2": 21.2, "asymmetry": 0.0, "Vzz_axis": "along c", "isotope": "209Bi", "quadrupole_coupling_size_MHz": 217, "highest_NQR_line_MHz": 36.1}}}, "ground_state": {"method": "r²SCAN+rVV10", "program": "dft", "energy_above_hull_meV_per_atom": 117, "magnetic_order": "none"}, "notes_on_the_results": {"notes": ["By Löwdin's projections, Bi1's p orbital along the axis of Vzz holds 1.54 electrons, and the two across it 1.64 each on average; Bi2's p orbital along the axis of Vzz holds 1.43 electrons, and the two across it 1.49 each on average. These counts move charge from anions to cations, so they compare only between sites with like neighbours, and to about 0.03 electron. In our tests an imbalance of under 0.2 electron followed the gradient poorly.", "At Ba, Mg1 and Mg2, a coarser mesh of k-points may change the gradient by up to a quarter, or by 0.04 × 10²¹ V/m² where it is small.", "Where the asymmetry is near 1, Vzz's sign and axis say little."]}, "run_times": {"this_property": ["r²SCAN+rVV10 single point with electric field gradients (11 atoms, 675 k-points, 800 eV cutoff): 49 s on 16 vCPUs (Intel Xeon).", "r²SCAN+rVV10 single point with electric field gradients (11 atoms, 256 k-points, 800 eV cutoff): 1.9 min on 4 vCPUs (Intel Xeon).", "r²SCAN+rVV10 single point (11 atoms, 256 k-points): 48 s on 4 vCPUs (Intel Xeon).", "Together these used 24 vCPU-minutes."]}}